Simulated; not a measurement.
{"formula": "K3NaVBr6", "space_group": "R-3m", "property": "refractive index and optical absorption", "method": {"name": "r²SCAN+U+rVV10 by independent particles, moved to HSE06's gap, without excitons, local fields, phonons or spin–orbit coupling", "program": "dft", "known_error": "We have no test on magnets, and in our tests on 54 other crystals with direct gaps over 1.2 eV, it missed the refractive index measured below the gap by 3% on average."}, "notes": ["In a magnet one shift for all transitions is crude, and those within an ion's own shell, which colour many such crystals, are missing.", "The onsets share the error of HSE06's gap. In our tests on 44 magnetic insulators of 3d metals, HSE06 missed the measured gap, mostly an edge of absorption, by 0.7 eV on average, and was usually too wide.", "The remaining notes are on the crystal's structure and ground state.", "In our tests on five chlorides and bromides, the gap in r²SCAN with a U was up to 1.5 eV too narrow.", "r²SCAN+U+rVV10 can choose the wrong magnetic order, or give one to a crystal that really has none."], "caution": "Some of these results are doubtful; see the notes after them.", "structure": {"cell": {"a": 13.228, "c": 7.118}, "sites": [["K", "9d", 0.5, 0, 0.5], ["Na", "3b", 0, 0, 0.5], ["V", "3a", 0, 0, 0], ["Br", "18h", 0.0942, 0.9058, 0.2215]], "relaxed_in": "r²SCAN+U+rVV10 (U = 1 eV on V)", "starting_structure": "a calculated one, made by putting other elements into a structure from the Materials Project or the Crystallography Open Database and relaxing it with the learned potential PET-OMat"}, "values": {"refractive_index_at_long_wavelengths": 1.68, "electronic_permittivity": 2.84, "refractive_index_at_589_nm": 1.71, "refractive_index_at_589_nm_by_polarisation": {"across c": 1.72, "along c": 1.71}, "birefringence_at_long_wavelengths": 0.001, "birefringence_at_589_nm": 0.002, "abbe_number": 33, "onset_of_direct_absorption_at_1_per_μm_eV": 4.94, "onset_above_band_gap_eV": 1.12, "onset_of_direct_absorption_at_10_per_μm_eV": 5.67, "direct_absorption_at_589_nm_per_μm": 0, "efficiency_of_an_ideal_solar_cell_0.5_μm_thick_by_direct_absorption_percent": 0.0}, "ground_state": {"method": "r²SCAN+U+rVV10", "program": "dft", "energy_above_hull_meV_per_atom": 53, "magnetic_order": "antiferromagnetic"}, "notes_on_the_results": {"notes": ["Every transition is moved up by 0.71 eV, which makes the least direct gap 3.85 eV, as in HSE06. The band gap in HSE06 is 3.82 eV, and without phonons nothing is absorbed between the two.", "The transition across r²SCAN+U+rVV10's least direct gap is forbidden or nearly so: its Kane energy 2|p|²/m is under 0.01 eV. The first transition at that point whose mean Kane energy is 1 eV or more lies 1.62 eV higher.", "Direct absorption that is under 1 per μm, but can still matter in a thick piece, begins at the least direct gap of 3.85 eV.", "Some polarisation reaches 1 per μm at 4.92 eV, and at 5.13 eV all of them do, a spread of 0.21 eV. By axis, it is first reached at 4.93 eV across c and 4.98 eV along c. In between, the strongest absorption falls back to 1.6 per μm, at 5.06 eV.", "Up to 11 eV, the mean ε₂, smoothed by 0.1 eV, has peaks of 2.4 at 5.9 eV, 2.8 at 7.1 eV, 3.7 at 8.7 eV and 3.7 at 9.9 eV.", "The order of its spins splits polarisations that the given structure makes alike, so the spread of the onsets is unsure, and the birefringence may owe something to that order.", "The remaining notes are on the crystal's structure and ground state.", "The spins lie 7.1 Å or more apart and hardly couple, so they would be paramagnetic at all but the lowest temperatures."]}, "run_times": {"this_property": ["HSE06 single point with band energies (22 atoms, 12 k-points, bands at 6 k-points, spin-polarised): 95 s on 32 vCPUs (Intel Xeon).", "r²SCAN+U+rVV10 single point with independent-particle optics (22 atoms, 80 k-points, 225 bands, k·p interpolation between the k-points, spin-polarised): 2.6 min on 16 vCPUs (Intel Xeon).", "r²SCAN+U+rVV10 single point with independent-particle optics (22 atoms, 80 k-points, 1 k-point for the optics, 61 empty bands, spin-polarised): 71 s on 16 vCPUs (Intel Xeon).", "Together these used 1.9 vCPU-hours."]}}